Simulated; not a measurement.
{"formula": "CaCu4Zn4", "space_group": "I4/m", "property": "orbital make-up of the electronic states", "method": {"name": "r²SCAN, with Löwdin's projections of the states", "program": "our DFT code", "known_error": "In our tests on 61 crystals, our DFT code and VASP agreed within 0.05 eV on a centre and 1 point on a share nine times in ten, but another choice of orbitals often changes a share by 10 to 60% of itself, and typically moves a centre by 0.1 eV, or by 0.3 for an early metal's d and 0.7 for a metal's p."}, "notes": ["Our DFT code projects the states on free atoms' orbitals, made orthogonal by Löwdin's method, and our own script averages over energy, so counts and shares are approximate.", "A shell's centre is the mean energy of the middle 80% of its filled states, over all its element's atoms, and its marks are the means around their 10% and 90% points. Its count includes its share of the bonds, so a formally empty shell has one too.", "In our tests against measurement (in arXiv:1505.05245 and arXiv:2007.11150), r²SCAN put the d states of Zn and Cd 1.6 to 3.2 eV too high.", "Energies are from the Fermi level, and states are counted down to −12 eV, or −17 for Zn 3d. A shell may have gaps between its marks, so its centre is a mean and needn't be a level. Weight in a distant band can pull a mark far out, and the centre too.", "Densities of states are of both spins, and are converged to about 5%, except beside narrow peaks and in dips. Those at the Fermi level are averaged over about 0.1 eV, so beside a steep edge they take in its tail.", "The empty d shell of Ca is projected on for the shares, and not for the counts.", "The d shell of Ca is wide enough to take in part of the neighbours' states, so its weight at the Fermi level can be too high."], "caution": "Some of these results are doubtful; see the notes after them.", "values": {"filled_shells": {"Cu 3d": {"electrons_per_atom": 9.8, "centre_eV": -3.23, "lower_mark_eV": -4.4, "upper_mark_eV": -2.4}, "Zn 3d": {"electrons_per_atom": 10.0, "centre_eV": -7.49, "lower_mark_eV": -7.9, "upper_mark_eV": -7.1}}, "states_at_the_fermi_level_per_eV_per_atom": 0.37, "mean_states_per_eV_per_atom_in_ranges_from_the_fermi_level": {"−1.5 to 0 eV": 0.37, "−0.3 to 0 eV": 0.37, "0 to 0.3 eV": 0.34, "0 to 1.5 eV": 0.33}, "shares_at_the_fermi_level_percent": {"Ca 3d": 16, "Cu 3d": 11, "Zn 3d": 1, "the rest": 72}, "states_at_the_fermi_level_per_eV_per_atom_of_its_element": {"Ca 3d": 0.55, "Cu 3d": 0.088, "Zn 3d": 0.008}}, "structure": {"cell": {"a": 8.247, "c": 4.299}, "sites": [["Ca", "2a", 0, 0, 0], ["Cu", "8h", 0.0957, 0.3948, 0], ["Zn", "8h", 0.2199, 0.6686, 0]], "relaxed_in": "r²SCAN", "starting_structure": "a calculated one from the Alexandria database"}, "ground_state": {"method": "r²SCAN", "program": "our DFT code", "energy_above_hull_meV_per_atom": 81, "magnetic_order": "none"}, "notes_on_the_results": {"notes": ["Within 1.5 eV of the Fermi level the density of states, per eV and atom and averaged over about 0.1 eV, is highest (0.38) at the lower end of that range. Within 1.5 eV of the Fermi level it is lowest (0.28) at the upper end of that range.", "The rest of the states lies in shells that aren't named, such as most elements' outer s, or in no orbital, as between the atoms. At the Fermi level it is so large that the named shells are a poor description. Most metals' empty p shells aren't projected on, so their neighbours' counts and shares take in part of that weight."]}, "run_times": {"this_property": ["Our DFT code, r²SCAN single point with density of states, 2 runs (9 atoms, 9×9×9 k-mesh, 17×17×17 k-mesh for the density of states): 46 to 78 s each on 16 vCPUs (Intel Xeon).", "Of these, the runs added for the analysis of the shells (methods run: r²SCAN) used 21 vCPU-minutes.", "Of these, the runs added for the analysis of the Fermi level (methods run: r²SCAN) used 12 vCPU-minutes.", "A calculation may also rest on runs that weren't added for it."]}}